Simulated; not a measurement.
{"formula": "MnGe5Cl12", "space_group": "C2/m", "property": "orbital make-up of the electronic states", "method": {"name": "r²SCAN+U+rVV10 (U = 1.7 eV on Mn), with Löwdin's projections of the states", "program": "our DFT code", "known_error": "In our tests on eleven compounds of Cr to Ni, VASP's U, which acts on other orbitals than our DFT code's, gave the d states 1 to 9 points more of the valence edge, in one made the lowest empty state another band's, and moved the d states' centre up by up to 0.4 eV and the anion's p down by up to 0.6 in the five where those were compared, while another choice of orbitals often changes a share by 10 to 60% of itself."}, "notes": ["Our DFT code projects the states on free atoms' orbitals, made orthogonal by Löwdin's method, and our own script averages over energy, so counts and shares are approximate.", "A shell's centre is the mean energy of the middle 80% of its filled states, over all its element's atoms, and its marks are the means around their 10% and 90% points. Its count includes its share of the bonds, so a formally empty shell has one too.", "Energies are from the valence-band top, and states are counted down to −12 eV, or −17 for Ge 4s, Ge 4p and Cl 3p. A shell may have gaps between its marks, so its centre is a mean and needn't be a level. Weight in a distant band can pull a mark far out, and the centre too.", "The U lowers the filled states of the shell that it acts on and raises the empty ones, so these figures depend on its size.", "The shares of the highest filled and the lowest empty state are means over any states that are degenerate with them. Those within 0.3 eV can differ, since a flatter band nearby can outweigh that state.", "The rest of the states lies in shells that aren't named, such as most elements' outer s, or in no orbital, as between the atoms. Most metals' empty p shells aren't projected on, so their neighbours' counts and shares take in part of that weight.", "The remaining notes are on the crystal's structure and ground state.", "In our tests on five chlorides and bromides, the gap in r²SCAN with a U was up to 1.5 eV too narrow.", "r²SCAN+U+rVV10 can choose the wrong magnetic order, or give one to a crystal that really has none."], "caution": "The crystal's structure or ground state is in some doubt; see the notes after the results.", "structure": {"cell": {"a": 6.66, "b": 11.536, "c": 11.896, "beta": 100.75}, "sites": [["Mn", "2a", 0, 0, 0], ["Ge", "2d", 0, 0.5, 0.5], ["Ge", "4g", 0, 0.3333, 0], ["Ge", "4h", 0, 0.1668, 0.5], ["Cl", "4i", 0.124, 0, 0.3733], ["Cl", "4i", 0.2781, 0, 0.8785], ["Cl", "8j", 0.1998, 0.1595, 0.1215], ["Cl", "8j", 0.1243, 0.3336, 0.372]], "relaxed_in": "r²SCAN+U+rVV10 (U = 1.7 eV on Mn)", "starting_structure": "a calculated one from the Alexandria database"}, "values": {"filled_shells": {"Mn 3d": {"electrons_per_atom": 5.2, "centre_eV": -3.02, "lower_mark_eV": -4.3, "upper_mark_eV": -0.8}, "Ge 4s": {"electrons_per_atom": 2.0, "centre_eV": -5.64, "lower_mark_eV": -8.8, "upper_mark_eV": -0.2}, "Ge 4p": {"electrons_per_atom": 1.5, "centre_eV": null, "lower_mark_eV": null, "upper_mark_eV": -2.6}, "Cl 3p": {"electrons_per_atom": 5.4, "centre_eV": -2.68, "lower_mark_eV": -4.7, "upper_mark_eV": -0.8}}, "shares_within_0.3_eV_of_the_valence_band_top_percent": {"Cl 3p": 70, "Ge 4s": 28, "Mn 3d": 1, "the rest": 1}, "shares_within_0.3_eV_of_the_conduction_band_bottom_percent": {"Ge 4p": 79, "Cl 3p": 5, "the rest": 16}, "shares_of_the_highest_filled_state_percent": {"Cl 3p": 72, "Ge 4s": 27, "the rest": 1}, "shares_of_the_lowest_empty_state_percent": {"Ge 4p": 81, "Cl 3p": 2, "the rest": 17}, "other_spins_edge_below_the_valence_band_top_eV": 0.04, "other_spins_edge_above_the_conduction_band_bottom_eV": 0.0, "top_and_bottom_have_opposite_spins": false}, "ground_state": {"method": "r²SCAN+U+rVV10", "program": "our DFT code", "energy_above_hull_meV_per_atom": 78, "magnetic_order": "ferromagnetic", "kind_of_order_is_decided_in_this_method": false}, "notes_on_the_results": {"notes": ["Part of Ge 4p lies far down, among the s bands, which pull its lower mark down to −15.0 eV, and can pull its centre too, which comes out at −5.13 eV, so neither is given as a value.", "The remaining notes are on the crystal's structure and ground state.", "The magnetic order is undecided, since the lowest states are too close to rank with confidence."]}, "run_times": {"this_property": ["Our DFT code, r²SCAN+U+rVV10 single point with density of states (18 atoms, 75 k-points, 500-point k-mesh for the density of states, spin-polarised): 3.5 min on 16 vCPUs (Intel Xeon)."]}}